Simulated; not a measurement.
{"formula": "Ru2HfIn", "space_group": "P4/mmm", "property": "electric field gradients and quadrupole couplings", "method": {"name": "r²SCAN", "program": "dft", "known_error": "In our tests on 74 crystals, 83 quadrupole couplings of various elements lay typically 10% from the measured ones, and within 25% four times in five, though small ones can be far off."}, "notes": ["The gradients are for atoms at rest. Vzz is the tensor's principal value of largest size. A coupling is the size of eQVzz/h, for the isotope's tabulated quadrupole moment Q (Stone, IAEA, INDC(NDS)-0833, 2021).", "Spin–orbit coupling is left out, which can move the gradients at and beside Hf and In. In our tests it moved some heavy elements' by next to nothing, and Bi's in Bi₂Se₃ by over half."], "caution": "Some of these results are doubtful; see the notes after them.", "values": {"sites": {"Ru": {"Vzz_1e21_V_per_m2": -4.91, "asymmetry": 0.23, "isotope": "101Ru", "quadrupole_coupling_size_MHz": 54.6, "highest_NQR_line_MHz": 16.2}, "Hf": {"Vzz_1e21_V_per_m2": -3.65, "asymmetry": 0.0, "isotope": "177Hf", "quadrupole_coupling_size_MHz": 297, "highest_NQR_line_MHz": 63.7}, "In": {"Vzz_1e21_V_per_m2": 4.94, "asymmetry": 0.0, "Vzz_axis": "along c", "isotope": "115In", "quadrupole_coupling_size_MHz": 92.3, "highest_NQR_line_MHz": 15.4}}}, "structure": {"cell": {"a": 4.489, "c": 3.271}, "sites": [["Ru", "2e", 0, 0.5, 0.5], ["Hf", "1a", 0, 0, 0], ["In", "1c", 0.5, 0.5, 0]], "relaxed_in": "r²SCAN", "starting_structure": "a calculated one from the Alexandria database"}, "ground_state": {"method": "r²SCAN", "program": "dft", "energy_above_hull_meV_per_atom": 32, "magnetic_order": "none"}, "notes_on_the_results": {"notes": ["By Löwdin's projections, In's p orbital along the axis of Vzz holds 0.70 electrons, and the two across it 0.82 each on average. These counts move charge from anions to cations, so they compare only between sites with like neighbours, and to about 0.03 electron. In our tests an imbalance of under 0.2 electron followed the gradient poorly.", "At Ru and Hf, a coarser mesh of k-points may change the gradient by up to a quarter, or by 0.04 × 10²¹ V/m² where it is small."]}, "run_times": {"this_property": ["r²SCAN single point with electric field gradients (4 atoms, 14,904 k-points): 23 s on 16 vCPUs (Intel Xeon).", "r²SCAN single point with electric field gradients (4 atoms, 5,746 k-points): 42 s on 4 vCPUs (Intel Xeon).", "r²SCAN single point (4 atoms, 3,146 k-points): 45 s on 4 vCPUs (Intel Xeon).", "Together these used 12 vCPU-minutes."]}}